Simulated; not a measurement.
{"formula": "C2H12F6N2O6P2U2", "space_group": "P-1", "property": "Bader charges", "method": {"name": "r²SCAN+rVV10, with Bader's analysis of the density", "program": "our DFT code", "known_error": "In our tests on over 100 crystals, our DFT code's and VASP's mean charges of an element differed by 0.01 e in the median, and by about 0.3 e at most, in perchlorates, where our DFT code's match a calculation with all the electrons."}, "notes": ["Sites are numbered by element in the order of the structure's list, and are given only where an element's atoms differ by 0.05 e or more.", "A Bader charge is not an oxidation state: in a salt it's usually smaller, and in an alloy it also counts how the atoms share the space.", "Our own script averages the atoms' charges, and gives any maximum of the density on a bond between two like atoms of a non-metal or metalloid to those atoms.", "The values leave out spin–orbit coupling.", "The remaining notes are on the crystal's structure and ground state.", "A partly filled 5f shell has several states in r²SCAN, and a calculation can end in one that is up to 0.1 eV per atom above the lowest, with another gap and another ranking of the magnetic orders.", "The ground state's moments on uranium are the spins alone, without the orbital moments that spin–orbit coupling brings. The real moments on uranium, and their order, may be quite different, or they may vanish.", "r²SCAN puts the filled 5f levels of uranium too high and the empty ones too low, so the real gap may be much wider than r²SCAN's.", "With spin–orbit coupling a gap in r²SCAN+rVV10 is usually too narrow, so it needn't be nearer the real one than the gap without.", "r²SCAN+rVV10 can choose the wrong magnetic order, or give one to a crystal that really has none."], "caution": "The crystal's structure or ground state is in some doubt; see the notes after the results.", "values": {"mean_charges_e": {"N": -1.13, "H": 0.19, "U": 2.85, "C": 0.3, "P": 3.67, "O": -1.51, "F": -0.76}, "charges_of_unlike_sites_e": {"H1": 0.09, "H2": 0.51, "H3": 0.5, "H4": 0.1, "H5": 0.5, "H6": -0.58}, "mean_basin_volumes_Å3": {"N": 11.7, "H": 4.7, "U": 15.9, "C": 7.6, "P": 3.7, "O": 15.8, "F": 14.1}}, "structure": {"cell": {"a": 6.305, "b": 7.205, "c": 7.768, "alpha": 90.41, "beta": 106.42, "gamma": 110.98}, "sites": [["N", "2i", 0.0955, 0.4336, 0.3087], ["H", "2i", -0.05, 0.2752, 0.4973], ["H", "2i", 0.0135, 0.3168, 0.2067], ["H", "2i", 0.1192, 0.5663, 0.2529], ["H", "2i", 0.2323, 0.6141, 0.6502], ["H", "2i", 0.2639, 0.4394, 0.3755], ["H", "2i", 0.3766, 0.1069, 0.4382], ["U", "2i", 0.4126, 0.2249, 0.8939], ["C", "2i", 0.0522, 0.5921, 0.5683], ["P", "2i", 0.2315, 0.0023, 0.2676], ["O", "2i", 0.0232, 0.0787, 0.7214], ["O", "2i", 0.2634, 0.156, 0.1329], ["O", "2i", 0.3115, 0.8321, 0.2356], ["F", "2i", 0.2805, 0.4904, 0.9556], ["F", "2i", 0.3128, 0.879, 0.8835], ["F", "2i", 0.4185, 0.3893, 0.6597]], "relaxed_in": "r²SCAN+rVV10", "starting_structure": "a measured one from the Crystallography Open Database"}, "ground_state": {"method": "r²SCAN+rVV10", "program": "our DFT code", "energy_above_hull_meV_per_atom": 40, "magnetic_order": "ferromagnetic", "kind_of_order_is_decided_in_this_method": false}, "notes_on_the_results": {"notes": ["The remaining notes are on the crystal's structure and ground state.", "The magnetic order is undecided, since the lowest states are too close to rank with confidence.", "The gap depends on the order: in r²SCAN+rVV10 and on the same k-points, another state, with opposed spins and no net moment, has a gap that is 0.05 eV wider."]}, "run_times": {"this_property": ["Our DFT code, r²SCAN+rVV10 single point with Bader charges (32 atoms, 144 k-points, spin-polarised): 2.6 min on 16 vCPUs (AMD EPYC)."]}}